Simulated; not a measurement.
{"formula": "Ti6MnAl2", "space_group": "P-62m", "property": "relaxed structure and formation energy", "method": {"name": "r²SCAN", "program": "dft", "known_error": "On magnetic metals in our tests, it missed measured formation enthalpies by 0.08 eV per atom and volumes by 2% on average. Its competing phases and elements may have used any of our builds. Put on one zero, their energies agreed within 0.13 meV per atom in nine of ten, but about one magnetic run in fifty ended in another state."}, "notes": ["A learned potential took the relaxation's first steps, and DFT finished it. No distortion of lower symmetry was looked for, except any that an order of spins or orbitals brings, so the crystal may be unstable against one.", "The hull is built from a list of measured and predicted phases of these elements, in the same method. Most of those were relaxed by a learned potential and then loosely by DFT, which in a few left the potential's cell as it was.", "In our tests the cohesive energies of 22 transition metals missed by 0.4 eV per atom on average, and a compound carries its elements' errors in proportion.", "The states at the Fermi level are averaged over about 0.1 eV.", "A label such as Ti1 counts that element's sites, in the structure's order.", "The formation energy is relative to ω-Ti (lower in r²SCAN than its usual form), antiferromagnetic δ-Mn (lower in r²SCAN than its usual form) and fcc Al.", "Our list of phases has no other structure of this formula, so none was compared.", "r²SCAN can give a metal moments that are too large, or that the real one lacks, and can choose the wrong order."], "caution": "Some of these results are doubtful; see the notes after them.", "structure": {"cell": {"a": 7.492, "c": 3.05}, "sites": [["Ti", "3f", 0.3741, 0, 0], ["Ti", "3g", 0.7366, 0, 0.5], ["Mn", "1a", 0, 0, 0], ["Al", "2d", "1/3", "2/3", 0.5]], "relaxed_in": "r²SCAN", "before_relaxation": {"source": "a calculated one from the Alexandria database", "space_group": "P-62m", "cell": {"a": 7.454, "c": 3.046}, "sites": [["Ti", "3f", 0.3781, 0, 0], ["Ti", "3g", 0.744, 0, 0.5], ["Mn", "1a", 0, 0, 0], ["Al", "2d", "1/3", "2/3", 0.5]]}}, "values": {"formation_energy_eV_per_atom": -0.213, "energy_above_hull_meV_per_atom": 83, "cohesive_energy_eV_per_atom": 4.49, "band_gap_eV": 0.0, "states_at_fermi_level_per_eV_per_atom": 0.84, "unenhanced_sommerfeld_coefficient_mJ_per_K2_per_mol_of_atoms": 1.98, "density_g_per_cm3": 4.44, "volume_Å3_per_atom": 16.48, "magnetic_order": "antiferromagnetic", "kind_of_order_is_decided_in_this_method": true, "net_moment_μB_per_formula_unit": 0.0, "dimensions_of_bonding": 3, "is_polar": false, "nearest_neighbours_Å": {"Ti–Mn": 2.49, "Ti–Al": 2.8}, "neighbours": {"Ti1": "1 Mn at 2.80 Å, 4 Al at 2.81 Å and 8 Ti (4 at 2.92, 2 at 3.05 and 2 at 3.11 Å)", "Ti2": "2 Mn at 2.49 Å (75° apart), 2 Al at 2.80 Å and 8 Ti (4 at 2.92, 2 at 3.05 and 2 at 3.11 Å)", "Mn": "9 Ti (6 at 2.49 and 3 at 2.80 Å) and 2 Mn at 3.05 Å", "Al": "9 Ti (3 at 2.80 and 6 at 2.81 Å) and 2 Al at 3.05 Å"}, "lowest_mixture_of_other_formulas": [{"formula": "Ti3Al", "space_group": "P6_3/mmc", "share_of_atoms": 0.444, "formation_energy_eV_per_atom": -0.296, "structure_is_from": "the Materials Project"}, {"formula": "Ti2MnAl", "space_group": "F-43m", "share_of_atoms": 0.444, "formation_energy_eV_per_atom": -0.368, "structure_is_from": "the Materials Project"}, {"formula": "Ti", "share_of_atoms": 0.111}], "energy_above_that_mixture_meV_per_atom": 83}, "notes_on_the_results": {"notes": ["A non-collinear magnetic order, of which none was calculated, is likely to be lower.", "In its magnetic order, a distortion shifts atoms by up to 0.01 Å, which is averaged out in the structure that is given."]}, "run_times": {"relaxation_and_ground_state": ["The learned potential PET-OMat, first guess at the structure, which DFT may not use (9 atoms): 10 s on 4 vCPUs (AMD EPYC).", "r²SCAN single point, 11 runs: from 10 s (9 atoms, 72 k-points, spin-polarised) to 2.4 min (18 atoms, 150 k-points, spin-polarised, light settings) on 4 vCPUs, summing to 13 min.", "r²SCAN single point, 12 runs (spin-polarised): from 13 s (18 atoms, 216 k-points, light settings) to 2.4 min (36 atoms, 144 k-points, light settings) on 16 vCPUs, summing to 7.9 min.", "r²SCAN relaxation, 5 runs (spin-polarised): from 47 s (18 atoms, 135 k-points, 8 steps) to 87 s (18 atoms, 135 k-points, 7 steps) on 16 vCPUs, summing to 5.0 min.", "r²SCAN single point, 6 runs (9 atoms, spin-polarised, light settings): from 57 s (300 k-points) to 2.9 min (396 k-points) on 4 vCPUs, summing to 11 min.", "r²SCAN single point with band energies (18 atoms, 300 k-points, bands at 153 k-points, spin-polarised): 59 s on 16 vCPUs (AMD EPYC).", "Together these used 5.3 vCPU-hours."]}}